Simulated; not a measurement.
{"material": "amorphous SiO₂/largely crystalline HfO₂ with an oxide layer of 50% Tb and 50% Ti", "family": "dipole layers between amorphous silica and largely crystalline hafnia", "design": {"dopant": "Tb", "codopant": "Ti", "share": 50}, "added_cations_1e14_per_cm2": {"Tb": 3.63, "Ti": 3.63}, "method": "Learned potentials made this structure. NEP89 quenched the two films, and PET-MAD relaxed them, and then, with every mass set to 25 u, melted the middle of the stack at 5000 K, held it at 3200 K for 4.5 ps, cooled it to 1400 K in 9 ps and then to 100 K, and relaxed it. r²SCAN in our DFT code at 500 eV (PAW, Γ point, dipole correction) then relaxed it for up to 12 steps, towards 0.12 eV/Å. Atoms tagged 0 stayed where the potentials put them, and those tagged 2 moved as one body. The undoped stacks' and crystalline oxides' values were calculated beforehand in our DFT code, with the same PAW files. A threshold shift is the vacuum step of a blank, which is the same stack with a layer of HfO₂, less this stack's. The learned potential is poor for open 4f shells, so it melted Y in place of Tb, and only the DFT relaxation tells the two apart. There Tb is trivalent, with its 4f electrons held in the core, so their levels are left out of the gap.", "check_against_measurements": "This method missed its check: for six elements, differences between mean shifts were 0.32 V off, where 0.25 was allowed and predicting no change gives 0.44. That supports a large change's direction, and not its size. The other quantities are unchecked. No measured shift was compared for Tb. Measured with Ti alone, in other stacks: about +0.25 V for 1 nm of its oxide (Maeng et al., Applied Physics Letters 96, 082905, 2010).", "limits": "There is no silicon channel, gate metal or fixed charge, and the layer was put at the interface by hand. The potentials have no explicit long-range electrostatics. PET-MAD's energies favour large dipoles more than r²SCAN's do, so it probably exaggerates differences between layers. The slab's free faces can set its gap. The melt's height is fixed by an assumed volume for each oxide, which the added thickness mostly repeats.", "note": "This is one small glass. Its step scatters from glass to glass by 0.6 to 1.2 V, depending on the layer, so only the mean of many is a prediction. A state's shares are as our DFT code divides it among the atoms, and another division would give other shares.", "caution": "Some of these results are doubtful; see the notes after them.", "zero_of_the_shifts": "The blank only adds HfO₂ to HfO₂, which should shift nothing, yet its vacuum step lies 0.26 ± 0.05 V from that of the stack with no layer, for an unknown cause. So the zero of these shifts is unsure by about that much, and those from the blank were mostly more negative than the measured ones. This layer's mean shift is negative from the blank and positive from the stack with no layer, so the calculation doesn't show which way it moves a threshold.", "threshold_shift_of_all_cells_V": {"mean": -0.234, "standard_error": 0.068, "cells": 128, "mean_from_the_stack_with_no_layer": 0.031}, "r2SCAN": {"vacuum_step_hafnia_less_silica_eV": -1.998, "slab_gap_eV": 3.453, "highest_filled_state_shares": {"O": 0.93, "Si": 0.02, "Hf": 0.01, "Ti": 0.03, "Tb": 0.0}, "lowest_empty_state_shares": {"O": 0.21, "Si": 0.0, "Hf": 0.05, "Ti": 0.74, "Tb": 0.01}, "threshold_shift_V": 0.428, "largest_force_left_eV_per_angstrom": 0.098, "dopants": {"Tb": {"effective_coordination_number": 5.04, "oxygen_bond_angstrom": 2.258, "share_of_its_oxygens_on_Si": 0.3, "share_of_its_oxygens_on_Hf": 0.7}, "Ti": {"effective_coordination_number": 4.14, "oxygen_bond_angstrom": 1.874, "share_of_its_oxygens_on_Si": 0.22, "share_of_its_oxygens_on_Hf": 0.72}}, "Si_O_Si_bridges": 42, "oxygens_on_one_Si": 12, "O_O_bonds": 0}, "structure_from_the_learned_potentials": {"cell_angstrom": [10.5, 10.5, 29.0], "elements": "O Si Si O O Si Si O O Si O O O O O O Si Si O O O O O Si O O O O O Si O O Si Si Si O O O O O Si O Si O O Si O Si O O O O O O Si Si Si O Si O Si O O O O O Si Si Si O O O O O O O Hf O O Hf Hf O Hf O Hf O O Hf O O O Hf O O Hf O Hf O O Hf O O O O Hf O O O Hf Hf O O O Hf O Hf O Hf O O O Hf O Hf O Hf O O O Hf O O Hf O O Hf O Hf O O O Hf O O O Ti O Ti O O O O Ti O Tb Tb O Tb O O O O Tb Ti O O", "tags": "0111011010010010000011001111000001011000110100110100011000110100110110001221211212112121121222211112112222122112222121112112211212111221221121221111111111111111111111", "positions_angstrom": [[3.617, 1.126, 7.324], [0.089, 0.704, 11.618], [6.188, 10.264, 10.612], [7.204, 0.544, 9.542], [2.63, 7.328, 5.498], [6.949, 7.568, 11.592], [2.426, 2.641, 11.083], [6.095, 4.151, 5.735], [7.285, 7.356, 13.106], [1.507, 3.139, 6.12], [9.418, 0.23, 5.952], [2.177, 8.1, 10.058], [2.141, 4.634, 5.882], [0.182, 6.115, 5.944], [5.735, 0.911, 11.667], [10.441, 2.784, 5.788], [6.279, 2.517, 5.925], [1.749, 6.162, 6.274], [7.219, 9.412, 6.803], [8.988, 1.961, 7.874], [5.941, 3.046, 10.186], [9.453, 2.978, 13.186], [2.459, 2.173, 5.224], [8.832, 9.543, 6.904], [3.838, 2.719, 11.975], [1.383, 7.82, 12.582], [9.665, 7.68, 15.033], [0.973, 10.012, 11.057], [9.32, 8.074, 6.508], [2.61, 7.685, 8.593], [4.846, 8.746, 6.265], [6.202, 2.205, 7.524], [6.778, 5.261, 6.725], [10.11, 8.9, 16.018], [9.443, 6.507, 6.88], [9.652, 1.261, 10.392], [4.706, 9.522, 10.339], [1.699, 2.822, 7.715], [9.465, 6.393, 8.511], [7.808, 2.2, 5.473], [1.025, 8.407, 11.152], [5.406, 7.137, 11.179], [3.26, 8.761, 6.041], [9.802, 5.219, 11.043], [5.09, 1.649, 5.208], [9.194, 1.832, 6.25], [2.766, 1.702, 9.825], [2.718, 9.505, 15.106], [9.324, 9.931, 8.403], [7.795, 6.719, 10.51], [3.969, 6.852, 8.907], [2.619, 8.9, 7.519], [6.53, 4.688, 8.225], [9.873, 0.326, 12.978], [5.522, 2.501, 11.65], [3.077, 2.262, 8.352], [6.088, 8.315, 7.171], [6.265, 6.781, 6.68], [9.335, 6.489, 10.132], [1.678, 4.021, 10.937], [3.602, 1.123, 5.694], [1.272, 1.89, 12.062], [8.343, 5.433, 6.381], [1.749, 6.509, 7.881], [7.136, 9.16, 11.293], [10.147, 7.803, 10.594], [5.746, 3.326, 8.602], [8.762, 0.822, 9.084], [4.868, 7.905, 9.877], [5.972, 8.356, 8.803], [3.092, 10.142, 5.191], [4.138, 3.494, 8.452], [4.303, 9.514, 19.924], [0.277, 7.858, 21.786], [0.325, 9.609, 23.74], [9.577, 6.349, 19.58], [1.691, 9.607, 22.266], [1.191, 8.993, 15.543], [6.649, 0.612, 18.014], [6.94, 2.6, 22.284], [0.34, 7.921, 19.576], [5.529, 0.855, 21.796], [4.92, 4.463, 16.479], [4.59, 8.174, 17.827], [9.532, 4.352, 23.376], [6.388, 4.537, 18.026], [8.384, 9.605, 23.806], [0.184, 4.498, 19.636], [3.894, 4.011, 18.361], [8.051, 4.35, 21.997], [8.964, 3.997, 18.758], [6.94, 6.102, 22.284], [3.127, 9.605, 23.8], [8.386, 6.105, 23.806], [1.691, 2.606, 22.263], [6.814, 9.646, 20.14], [5.535, 7.879, 19.612], [8.626, 2.468, 15.585], [1.379, 0.517, 18.025], [6.943, 9.602, 22.279], [1.563, 9.598, 20.131], [1.93, 7.767, 18.252], [5.57, 2.601, 23.756], [5.524, 4.35, 21.798], [1.69, 6.107, 22.265], [2.806, 7.858, 21.982], [9.137, 1.096, 18.508], [8.055, 7.852, 21.992], [9.53, 7.854, 23.376], [5.295, 4.467, 19.734], [6.651, 6.026, 20.167], [5.526, 7.846, 21.797], [8.385, 2.6, 23.809], [9.532, 0.854, 23.374], [5.571, 6.099, 23.756], [2.979, 9.698, 18.389], [0.274, 4.356, 21.784], [5.459, 0.762, 19.64], [1.372, 4.65, 18.02], [8.408, 5.984, 16.608], [0.327, 2.607, 23.741], [9.968, 1.396, 14.678], [6.277, 2.632, 20.05], [4.273, 4.355, 23.378], [5.569, 9.603, 23.747], [7.631, 6.927, 14.998], [1.497, 6.103, 20.157], [2.808, 0.855, 21.98], [9.511, 9.489, 19.941], [4.273, 7.854, 23.378], [3.808, 1.173, 18.642], [3.479, 9.986, 16.429], [0.225, 0.719, 19.627], [2.804, 4.359, 21.982], [0.326, 6.105, 23.742], [8.138, 9.721, 18.474], [0.279, 0.86, 21.784], [4.274, 0.854, 23.376], [8.014, 5.109, 14.137], [1.152, 2.023, 15.443], [8.057, 0.853, 21.989], [7.998, 5.891, 18.434], [3.128, 2.606, 23.792], [3.128, 6.108, 23.797], [6.375, 8.485, 15.627], [7.62, 3.465, 14.191], [4.166, 6.242, 19.598], [4.826, 7.742, 16.028], [6.361, 3.359, 15.653], [1.054, 4.857, 13.527], [1.081, 2.617, 19.96], [2.757, 0.09, 13.959], [2.712, 6.007, 18.351], [7.22, 7.842, 18.403], [7.698, 2.57, 17.543], [2.824, 2.168, 14.105], [5.686, 6.115, 15.557], [2.312, 2.517, 17.552], [3.377, 8.029, 14.754], [3.605, 3.116, 15.827], [9.354, 10.296, 15.791], [9.851, 8.577, 17.613], [1.315, 6.86, 14.365], [0.158, 4.108, 12.196], [3.407, 6.027, 16.666], [6.31, 3.17, 12.848]]}, "structure_after_r2SCAN": {"cell_angstrom": [10.5, 10.5, 29.0], "elements": "O Si Si O O Si Si O O Si O O O O O O Si Si O O O O O Si O O O O O Si O O Si Si Si O O O O O Si O Si O O Si O Si O O O O O O Si Si Si O Si O Si O O O O O Si Si Si O O O O O O O Hf O O Hf Hf O Hf O Hf O O Hf O O O Hf O O Hf O Hf O O Hf O O O O Hf O O O Hf Hf O O O Hf O Hf O Hf O O O Hf O Hf O Hf O O O Hf O O Hf O O Hf O Hf O O O Hf O O O Ti O Ti O O O O Ti O Tb Tb O Tb O O O O Tb Ti O O", "tags": "0111011010010010000011001111000001011000110100110100011000110100110110001221211212112121121222211112112222122112222121112112211212111221221121221111111111111111111111", "positions_angstrom": [[3.617, 1.126, 7.324], [0.089, 0.732, 11.608], [6.177, 10.284, 10.602], [7.196, 0.552, 9.529], [2.63, 7.328, 5.498], [6.957, 7.598, 11.578], [2.428, 2.662, 11.066], [6.095, 4.151, 5.735], [7.322, 7.392, 13.09], [1.507, 3.139, 6.12], [9.418, 0.23, 5.952], [2.183, 8.109, 10.058], [2.141, 4.634, 5.882], [0.182, 6.115, 5.944], [5.729, 0.931, 11.659], [10.441, 2.784, 5.788], [6.279, 2.517, 5.925], [1.749, 6.162, 6.274], [7.219, 9.412, 6.803], [8.988, 1.961, 7.874], [5.956, 3.058, 10.184], [9.473, 3.033, 13.178], [2.459, 2.173, 5.224], [8.832, 9.543, 6.904], [3.844, 2.758, 11.944], [1.381, 7.876, 12.578], [9.699, 7.769, 15.029], [0.97, 10.043, 11.041], [9.32, 8.074, 6.508], [2.61, 7.685, 8.593], [4.846, 8.746, 6.265], [6.202, 2.205, 7.524], [6.778, 5.261, 6.725], [10.144, 9.002, 16.004], [9.443, 6.507, 6.88], [9.64, 1.276, 10.39], [4.701, 9.532, 10.328], [1.699, 2.822, 7.715], [9.465, 6.393, 8.511], [7.808, 2.2, 5.473], [1.027, 8.441, 11.137], [5.412, 7.164, 11.187], [3.26, 8.761, 6.041], [9.813, 5.252, 11.042], [5.09, 1.649, 5.208], [9.194, 1.832, 6.25], [2.76, 1.706, 9.824], [2.745, 9.611, 15.09], [9.324, 9.931, 8.403], [7.802, 6.747, 10.5], [3.969, 6.852, 8.907], [2.619, 8.9, 7.519], [6.53, 4.688, 8.225], [9.885, 0.365, 12.978], [5.522, 2.52, 11.643], [3.077, 2.262, 8.352], [6.088, 8.315, 7.171], [6.265, 6.781, 6.68], [9.34, 6.516, 10.124], [1.688, 4.047, 10.927], [3.602, 1.123, 5.694], [1.27, 1.919, 12.043], [8.343, 5.433, 6.381], [1.749, 6.509, 7.881], [7.131, 9.19, 11.294], [10.151, 7.828, 10.586], [5.746, 3.326, 8.602], [8.757, 0.824, 9.078], [4.866, 7.916, 9.875], [5.972, 8.356, 8.803], [3.092, 10.142, 5.191], [4.138, 3.494, 8.452], [4.358, 9.609, 19.896], [0.324, 7.963, 21.768], [0.373, 9.714, 23.723], [9.638, 6.455, 19.555], [1.739, 9.712, 22.248], [1.22, 9.104, 15.531], [6.69, 0.695, 17.997], [6.988, 2.705, 22.267], [0.397, 8.028, 19.555], [5.576, 0.96, 21.778], [4.96, 4.563, 16.47], [4.64, 8.271, 17.794], [9.579, 4.456, 23.359], [6.43, 4.666, 18.01], [8.431, 9.71, 23.788], [0.233, 4.606, 19.621], [3.936, 4.116, 18.355], [8.099, 4.455, 21.98], [9.015, 4.108, 18.755], [6.988, 6.206, 22.266], [3.174, 9.71, 23.783], [8.433, 6.21, 23.788], [1.738, 2.711, 22.246], [6.869, 9.753, 20.125], [5.589, 7.985, 19.585], [8.639, 2.538, 15.565], [1.406, 0.605, 18.01], [6.991, 9.707, 22.262], [1.62, 9.704, 20.115], [1.981, 7.873, 18.231], [5.618, 2.706, 23.739], [5.572, 4.455, 21.78], [1.737, 6.212, 22.248], [2.854, 7.962, 21.964], [9.176, 1.202, 18.517], [8.102, 7.957, 21.975], [9.578, 7.958, 23.358], [5.347, 4.573, 19.718], [6.705, 6.128, 20.154], [5.573, 7.951, 21.78], [8.432, 2.705, 23.792], [9.58, 0.959, 23.357], [5.618, 6.204, 23.739], [3.023, 9.807, 18.369], [0.322, 4.461, 21.767], [5.509, 0.862, 19.62], [1.415, 4.756, 18.003], [8.448, 6.051, 16.587], [0.375, 2.711, 23.724], [9.983, 1.481, 14.646], [6.33, 2.735, 20.018], [4.321, 4.459, 23.36], [5.617, 9.708, 23.729], [7.673, 6.999, 14.978], [1.557, 6.204, 20.139], [2.856, 0.96, 21.962], [9.567, 9.586, 19.926], [4.321, 7.958, 23.36], [3.853, 1.276, 18.637], [3.488, 10.132, 16.41], [0.27, 0.824, 19.614], [2.852, 4.464, 21.964], [0.374, 6.21, 23.725], [8.196, 9.823, 18.458], [0.327, 0.965, 21.766], [4.322, 0.958, 23.359], [8.036, 5.163, 14.13], [1.165, 2.109, 15.418], [8.104, 0.958, 21.972], [8.055, 5.996, 18.417], [3.175, 2.711, 23.775], [3.175, 6.213, 23.78], [6.428, 8.567, 15.606], [7.632, 3.52, 14.18], [4.224, 6.349, 19.571], [4.874, 7.834, 16.001], [6.384, 3.446, 15.654], [1.09, 4.889, 13.519], [1.133, 2.722, 19.938], [2.796, 0.173, 13.921], [2.765, 6.11, 18.336], [7.265, 7.946, 18.383], [7.732, 2.678, 17.538], [2.857, 2.264, 14.086], [5.726, 6.205, 15.538], [2.343, 2.62, 17.536], [3.403, 8.134, 14.754], [3.631, 3.241, 15.807], [9.37, 10.389, 15.791], [9.898, 8.663, 17.596], [1.334, 6.918, 14.372], [0.182, 4.152, 12.186], [3.438, 6.118, 16.643], [6.3, 3.187, 12.856]]}, "notes_on_the_results": {"known_limit": "Where our DFT code holds a lanthanide's 4f shell in the core, it uses pslibrary's PAW files with an added f projector. That projector was set by agreement with VASP, so a repeat in VASP isn't wholly independent. "}, "run_times": ["melt and quench of 2 cells with the learned potential PET-MAD, 64 runs (166 atoms): 2,041 to 7,983 s each on 4 vCPUs (AMD EPYC, Intel Xeon).", "r²SCAN relaxation in our DFT code, 128 runs (166 atoms): 125 to 1,268 s each on 16 vCPUs (AMD EPYC, Intel Xeon).", "HSE06 single point in our DFT code, 4 runs (166 atoms): 578 to 921 s each on 16 vCPUs (AMD EPYC, Intel Xeon)."]}